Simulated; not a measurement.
{"film": "amorphous In–Ga oxide (In:Ga = 1:2)", "defect": "one added O", "series": "Added O atoms in amorphous In–Ga oxide (In:Ga = 1:2), from site to site", "method": "Plane-wave PAW DFT in our DFT code, at the one k-point (¼, ¼, ¼) and at the film's own fixed lattice. r²SCAN found the structures, with the middle of a smooth cutoff at 330 eV in the searches and then at 540 eV. HSE06, DD-PBE0 and HISS are single points at those structures, at 510 eV. DD-PBE0 has 1/ε∞ = 0.284 of exact exchange, by the film's calculated ε∞, and HISS is a double range-separated hybrid. An even number of electrons was relaxed without spin, and then tested for a lower magnetic state in r²SCAN, but in the hybrids only at a peroxide's saddles with a narrow gap. \"HSE06, relaxed\" is no single point, but has each structure converged again in HSE06. At each charge DFT relaxed starting structures about the site. Where a first round of those gave a form of the wanted sort, with an even number of electrons, a learned potential proposed more. The lowest form of that sort was taken, which needn't be the lowest in the cell. Where hops were searched, it then settled, step by step, into any lower minimum that it reaches with its charge kept, either over less than 0.2 eV or, if that minimum is no hop away, by a way no higher than its lowest hop. The film wasn't annealed about it. At −2 the added O is an oxide ion like the rest, and is taken to be the one that is left over when all O are matched to the perfect film's sites by the least movement. At 0 two O are bonded, as a peroxide. The first starts lay within about 3.5 Å of the chosen O, and were followed wherever they relaxed to. The charge −1, which has one hole within 4.2 Å of the added O, was searched from their forms. A single hole counts as trapped if two atoms have at least 0.45 of its spin in r²SCAN, by Hirshfeld's moments. r²SCAN tends to spread a hole, and to distort the film too little about it. It may find none where a hybrid would, and the hybrids' single points may bind one too weakly. That, or a missed form, would make the correlation energy U too low. So a hole was also relaxed in HSE06 directly, with the metals pushed back from one O near the defect, and the spin set there. It began from r²SCAN's lowest minimum, or from the form with no hole, and r²SCAN's starts may include its result. In \"HSE06, relaxed\", levels and comparisons between sites take the lower of the two forms, unless that hole went over 4.2 Å away. Where it's over 0.1 eV the lower, those comparisons leave out the other methods' values that involve this charge, as a film's means always do. They leave out those values in every method where HSE06's hole didn't stay at the defect, and r²SCAN's lies over 0.2 eV above one that spread or went elsewhere. A formation energy has the Fermi level at the same method's conduction edge, counts O from ½O₂ at rest, and has Kumagai and Oba's correction for a charge's images. A level (q/q′) is the Fermi level at which those charges' lowest forms tie. Unless they say otherwise, levels are counted from the same method's conduction edge in the perfect cell, with its atoms at rest, so a positive one is in the band. The valence edge is that cell's highest filled level, and a level under it means that the holes would rather be in the band. Two charges' forms may lie at different places, and what is calculated from both then includes the energy of that move. The edges are from a 2×2×2 mesh through Γ. Electrons that spread over more than a quarter of the atoms are the band's, and give no value. Atoms' charges and spins, lengths and harmonic wavenumbers are r²SCAN's, the last with all but the defect's own atoms held. A free energy adds the ideal gases, those atoms' modes and an O₂'s spin states, less the chosen O's three modes for each O of the film that those atoms include or replace, and no other change in the film's vibrations or edges. To see whether the glass itself had relaxed, each of r²SCAN's forms was undone and relaxed, which can miss a gain. A form one hop away wasn't, and may include one. It's the end of a hop that was recorded, and others may end lower. In, Ga and Zn count as bonded to O, F or N within 2.65, 2.35 and 2.5 Å, and to Cl within 0.35 more. Two anions are bonded within 2.1 Å, or 2.3 with Cl. A metal's count of O leaves out an added O₂. Its bond to O is broken or made if it passes that length by 0.15 Å on both sides. Coordinates are in Å from the middle of the defect's anions, or from the O that has most of a lone hole, as are a form's distances to the chosen site and to other forms. The film's change leaves out any atom that is added or taken out, with its bonds.", "film's_making": "The film is modelled by 8 cubic, periodic and stoichiometric cells of 180 atoms, with no surface and no hydrogen of their own. A learned potential cooled each from a melt, at 10 K/ps from 1,900 to 700 K, at no pressure. r²SCAN relaxed the cells to zero pressure, though a cube keeps a shear stress of about 1 GPa, and aged them: it put a vacancy (neutral, and +2) or a proton at each O, or a hydride beside each metal atom, relaxed, undid that and relaxed again, and kept any form that was over 0.04 eV lower with no O–O or metal–metal bond. A wider search can still find lower ones. A sputtered or ALD film isn't made so, and its structure may differ.", "known_errors": "At 30 sites of ten such defects in three compositions, r²SCAN's search was repeated with up to twice the starts and other random shakes. Of their 55 forms, 51 kept their energy within 0.05 eV. The other four differed by 0.3 to 0.5 eV (20 to 35% of r²SCAN's mean gap), two each way, so a search can miss a lower form. In cells four times as large, relaxed again in r²SCAN at the lower cutoff and with no new search, 55 formation energies moved by 0.13 eV, and 39 levels by 0.12 (root mean squares; both about 9% of that gap). Those of charged added O, of two holes and of two trapped electrons moved by up to 0.5. At the same structures, 16 r²SCAN levels differed in VASP by 0.04 eV, and 47 formation energies by 0.08 (root mean squares; 3 and 6% of that gap). From each method's conduction edge, 27 two-electron levels of added O, and of N, F or Cl in an O's place, lay on average 0.60 eV higher in r²SCAN than in the RPA with G₀W₀'s edge, and 0.42 higher in HSE06 (20 and 14% of G₀W₀'s gap). DD-PBE0's and HISS's differed from the RPA's by 2 and 4% of it (root mean squares).", "lab_check": "No energy or level of this defect in an amorphous film was compared with a measurement, so those and their trends with composition are unchecked. We found no sound measured energy of a peroxide of In, Ga or Zn. In crystals, the enthalpies of making Li₂O₂, SrO₂ and BaO₂ from their metals' oxides and O₂ were compared with measured ones, at 298 K and with r²SCAN's harmonic modes. HSE06's were too high by 0.29 eV for each added O (a root mean square; 49% of their size), which misses our bar of 0.2 eV, DD-PBE0's by 49%, HISS's by 41% and r²SCAN's by 27%. HSE06's changes between metals were off by 17% of the measured changes, within our bar of 50%. HSE06's gap of amorphous InGaZnO₄ is 21% under measured ones, and DD-PBE0's and HISS's are 8 to 9% over.", "cell": {"atoms": "In24 Ga48 O108", "side_Å": 13.18, "film's_density_g/cm³": 5.82}, "site": "cell 8, site 95, an O that was chosen at random, apart from its cell's others", "cell's_gap_eV": {"r²SCAN": 1.74, "HSE06": 2.8, "DD-PBE0": 3.84, "HISS": 3.78, "HSE06, relaxed": 2.84}, "calculated_static_permittivity_in_the_correction": 12.8, "charges": [{"charge": "0", "starting_structures": "57", "it_is": "a peroxide ion", "bonds": ["O–O at 1.519 Å"], "its_anions": [{"atom": "O", "its_metals_(and_how_many_O_each_has)": "Ga at 1.95 Å (5 O), In at 2.36 Å (6 O)", "Bader_charge_e": -0.71}, {"atom": "O", "its_metals_(and_how_many_O_each_has)": "Ga at 1.91 Å (4 O), In at 2.17 Å (6 O)", "Bader_charge_e": -0.72}], "from_the_chosen_site_Å": 3.26, "film's_change": {"furthest_move": "Ga by 0.65 Å", "move_over_0.5_Å": "1 Ga and 3 O", "bonds_broken": "1 Ga–O", "bonds_made": "2 Ga–O"}, "atoms_within_3.5_Å_xyz": "O 0.68 -0.08 -0.32; O -0.68 0.08 0.32; Ga -0.91 1.88 -0.27; In -1.03 -1.46 -1.16; Ga 1.96 -0.20 1.15; O 0.47 2.51 0.80; O -0.63 1.90 -2.04; O 1.39 -1.96 1.58; O 1.06 0.40 2.69; O -2.83 -0.19 -1.61; O 0.36 -3.07 -1.05; O -2.18 -2.46 0.27; Ga 0.23 2.02 2.62; O 3.28 0.56 0.03; O -0.45 -1.14 -3.16", "its_own_atoms'_wavenumbers_cm⁻¹": [852, 522, 434, 373, 276, 172], "formation_energy_eV": {"r²SCAN": 1.11, "HSE06": 1.33, "DD-PBE0": 1.33, "HISS": 1.34, "HSE06, relaxed": 1.32}, "to_add_for_a_free_energy_eV": {"against": "0.2 bar of O₂"}}, {"charge": "−1", "starting_structures": "9, of which 1 trapped their charge on other atoms", "its_anions": [{"atom": "O", "its_metals_(and_how_many_O_each_has)": "Ga at 1.91 Å (5 O), Ga at 1.95 Å (5 O), In at 2.08 Å (5 O)", "Bader_charge_e": -1.28}], "atoms_with_at_least_0.1_of_the_hole's_spin": [{"atom": "O", "its_metals_(and_how_many_O_each_has)": "Ga at 1.95 Å (5 O), In at 2.17 Å (6 O), In at 2.19 Å (6 O)", "Bader_charge_e": -0.89, "spin": 0.66, "is_the_defect's_own_atom": false}, {"atom": "O", "its_metals_(and_how_many_O_each_has)": "In at 2.04 Å (4 O), In at 2.11 Å (6 O), In at 2.12 Å (6 O)", "Bader_charge_e": -1.19, "spin": 0.21, "from_the_first_Å": 2.42, "is_the_defect's_own_atom": false}], "from_the_chosen_site_Å": 5.08, "film's_change": {"furthest_move": "O by 1.39 Å", "move_over_0.5_Å": "1 O", "bonds_broken": "1 In–O", "bonds_made": "1 In–O"}, "atoms_within_3.5_Å_xyz": "O 0.00 0.00 0.00; Ga -1.64 0.86 -0.45; Ga -0.17 -1.69 0.96; In 1.53 0.91 1.08; O 0.37 -0.49 2.46; O -1.38 0.36 -2.31; O -2.72 -0.66 -0.24; O -1.87 1.60 1.34; O 2.51 0.99 -0.96; O -0.90 -2.66 -0.55; O 2.02 -2.07 -1.37; In -1.91 -1.65 -2.09; Ga 2.54 -0.45 -2.06; O 1.16 -2.97 1.11; O 0.78 2.27 2.53", "formation_energy_eV": {"r²SCAN": -0.13, "HSE06": 0.14, "DD-PBE0": -0.31, "HISS": -0.25, "HSE06, relaxed": 0.08}, "of_which_the_images'_correction_in_r²SCAN_eV": 0.11, "the_hole_as_it_relaxed_in_HSE06_directly,_with_that_method's_lengths_and_spins": {"its_anions": [{"atom": "O", "its_metals_(and_how_many_O_each_has)": "Ga at 1.91 Å (5 O), Ga at 1.95 Å (5 O), In at 2.07 Å (5 O)"}], "atoms_with_at_least_0.1_of_the_hole's_spin": [{"atom": "O", "its_metals_(and_how_many_O_each_has)": "Ga at 1.98 Å (5 O), In at 2.20 Å (6 O), In at 2.22 Å (6 O)", "spin": 0.79, "is_the_defect's_own_atom": false}, {"atom": "O", "its_metals_(and_how_many_O_each_has)": "In at 2.02 Å (4 O), In at 2.09 Å (6 O), In at 2.10 Å (6 O)", "spin": 0.13, "from_the_first_Å": 2.42, "is_the_defect's_own_atom": false}], "from_the_chosen_site_Å": 5.08, "from_the_other_charges'_forms_Å": {"0": 3.9, "−2": 0.1}, "film's_change": {"furthest_move": "O by 1.36 Å", "move_over_0.5_Å": "1 O", "bonds_broken": "1 In–O", "bonds_made": "1 In–O"}, "formation_energy_eV": {"HSE06, relaxed": 0.09}}}, {"charge": "−2", "starting_structures": "39", "it_is": "an oxide ion", "its_anions": [{"atom": "O", "its_metals_(and_how_many_O_each_has)": "Ga at 1.94 Å (5 O), Ga at 1.95 Å (5 O), In at 2.08 Å (5 O)", "Bader_charge_e": -1.28}], "from_the_chosen_site_Å": 5.07, "film's_change": {"furthest_move": "O by 1.33 Å", "move_over_0.5_Å": "2 O", "bonds_broken": "1 In–O", "bonds_made": "1 In–O"}, "atoms_within_3.5_Å_xyz": "O 0.00 0.00 0.00; Ga -0.17 -1.66 0.98; Ga -1.69 0.93 -0.30; In 1.48 0.97 1.09; O 0.36 -0.48 2.47; O -1.43 0.42 -2.24; O -2.72 -0.66 -0.15; O -1.81 1.71 1.38; O -0.91 -2.66 -0.52; O 2.50 1.02 -0.94; O 2.03 -2.05 -1.35; In -1.91 -1.59 -2.03; Ga 2.52 -0.42 -2.03; O 1.15 -2.97 1.13", "its_own_atoms'_wavenumbers_cm⁻¹": [568, 467, 362], "highest_filled_Kohn–Sham_level,_where_it's_over_the_valence_edge_and_lies_at_the_defect,_from_the_conduction_edge_eV": {"r²SCAN": -1.09, "HSE06": -2.14, "DD-PBE0": -3.17, "HISS": -3.08}, "formation_energy_eV": {"r²SCAN": -1.27, "HSE06": -1.38, "DD-PBE0": -2.26, "HISS": -2.19, "HSE06, relaxed": -1.43}, "of_which_the_images'_correction_in_r²SCAN_eV": 0.43, "to_add_for_a_free_energy_eV": {"against": "0.2 bar of O₂", "100 °C": 0.4}}], "between_the_charges'_forms_in_r²SCAN_Å": {"0 and −1": 3.9, "0 and −2": 3.9, "−1 and −2": 0.1}, "levels_from_the_conduction_edge_eV": {"(0/−2)": {"r²SCAN": -1.19, "HSE06": -1.35, "DD-PBE0": -1.79, "HISS": -1.76, "HSE06, relaxed": -1.38}, "(0/−1)": {"r²SCAN": -1.24, "HSE06": -1.19, "DD-PBE0": -1.63, "HISS": -1.59, "HSE06, relaxed": -1.23}, "(−1/−2)": {"r²SCAN": -1.14, "HSE06": -1.51, "DD-PBE0": -1.95, "HISS": -1.94, "HSE06, relaxed": -1.52}}, "those_levels_over_the_valence_edge_eV": {"(0/−2)": {"r²SCAN": 0.55, "HSE06": 1.45, "DD-PBE0": 2.05, "HISS": 2.02, "HSE06, relaxed": 1.47}, "(0/−1)": {"r²SCAN": 0.5, "HSE06": 1.61, "DD-PBE0": 2.21, "HISS": 2.19, "HSE06, relaxed": 1.61}, "(−1/−2)": {"r²SCAN": 0.6, "HSE06": 1.29, "DD-PBE0": 1.89, "HISS": 1.84, "HSE06, relaxed": 1.33}}, "correlation_energy_U,_the_second_electron's_level_less_the_first's_eV": {"r²SCAN": 0.1, "HSE06": -0.32, "DD-PBE0": -0.32, "HISS": -0.36, "HSE06, relaxed": -0.28}, "stablest_of_these_charges_at_the_conduction_edge,_before_any_hop": {"r²SCAN": "−2", "HSE06": "−2", "DD-PBE0": "−2", "HISS": "−2", "HSE06, relaxed": "−2"}, "those_methods_agree_on_it": true, "notes": ["At charge −1, the film doesn't go back once the defect is undone, but in r²SCAN stays 0.33 eV over where it began.", "At charge −2, the film doesn't go back once the defect is undone, but in r²SCAN stays 0.33 eV over where it began."], "note_on_the_runs": "A run of rough relaxations has up to four, with the time of all and the steps of the longest.", "run_times": ["rough r²SCAN relaxations of a search, in our DFT code, 38 runs (180 to 181 atoms): 194 to 1,582 s each on 4 vCPUs (AMD EPYC, Intel Xeon).", "relaxations with a learned potential, and not DFT, 2 runs (181 atoms): 7 to 9 s each on one shared H100.", "r²SCAN relaxation and single point, in our DFT code, 6 runs (180 to 181 atoms): 218 to 336 s each on 8 vCPUs (AMD EPYC).", "single points in HSE06, DD-PBE0, HISS, with the search for lower states, in our DFT code, 3 runs (181 atoms): 43 to 107 s each on one H100.", "HSE06 relaxation and single point, in our DFT code, 4 runs (181 atoms): 22 to 53 s each on one H100.", "r²SCAN force constants by finite differences, in our DFT code, 3 runs (180 to 181 atoms): 262 to 544 s each on 8 vCPUs (AMD EPYC, Intel Xeon).", "the molecule O₂ in each method, in our DFT code (2 atoms): 44 s on one H200.", "rough r²SCAN relaxations of a search, in our DFT code (180 atoms): 70 s on 8 vCPUs (AMD EPYC).", "single points in HSE06, DD-PBE0, HISS, with the search for lower states, in our DFT code (180 atoms): 38 s on one H200.", "HSE06 relaxation and single point, in our DFT code (180 atoms): 19 s on one H200.", "single points in r²SCAN, HSE06, DD-PBE0, HISS, with the search for lower states, in our DFT code (180 atoms): 131 s on one H200.", "single points in HSE06, with the search for lower states, in our DFT code (180 atoms): 2,797 s on 32 vCPUs (Intel Xeon)."]}